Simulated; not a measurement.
{"formula": "PrCuAl3", "space_group": "I4mm", "property": "Raman spectrum", "method": {"name": "harmonic modes at Γ, from force constants by perturbation theory in r²SCAN", "program": "Our DFT code, with our own scripts for the modes and their symmetries", "known_error": "In our tests on 8 metals, half of 23 measured Raman lines were met within 2.1%, but three were 13 to 15% off."}, "notes": ["The lines' areas aren't calculated.", "The k-points can move a metal's low modes far: in our tests a denser mesh raised one by half in one metal, and made a large imaginary one real in another.", "Our tests of these vibrations against measurement had no crystal with a partly filled 4f shell in the core.", "The remaining notes are on the crystal's structure and ground state.", "Pr is calculated as trivalent, with its 4f electrons held in the core, so their moment and levels are left out. Its PAW file is pslibrary's, regenerated with an added f projector that was set by agreement with VASP."], "caution": "Some of these results are doubtful; see the notes after them.", "structure": {"cell": {"a": 4.244, "c": 10.603}, "sites": [["Pr", "2a", 0, 0, 0], ["Cu", "2a", 0, 0, 0.3665], ["Al", "2a", 0, 0, 0.5926], ["Al", "4b", 0, 0.5, 0.2507]], "relaxed_in": "r²SCAN", "starting_structure": "a calculated one from the Materials Project"}, "values": {"lines_allowed_by_symmetry": 8, "strongest_line_cm-1": null, "strongest_line_percent_of_area": null, "strongest_line_efficiency_1e-9_per_cm_per_sr": null, "total_efficiency_1e-9_per_cm_per_sr": null, "lines": [{"frequency_cm-1": 112, "symmetry": "E", "kinetic_energy_and_motion": "Cu 54%, Pr 27%, Al 18%"}, {"frequency_cm-1": 113, "symmetry": "A1", "kinetic_energy_and_motion": "Pr 48%, Cu 35%, Al 17%"}, {"frequency_cm-1": 191, "symmetry": "E", "kinetic_energy_and_motion": "Al 77%, Pr 22%"}, {"frequency_cm-1": 258, "symmetry": "B1", "kinetic_energy_and_motion": "Al 100%"}, {"frequency_cm-1": 262, "symmetry": "A1", "kinetic_energy_and_motion": "Al 61%, Cu 37%"}, {"frequency_cm-1": 284, "symmetry": "E", "kinetic_energy_and_motion": "Al 85%"}, {"frequency_cm-1": 308, "symmetry": "E", "kinetic_energy_and_motion": "Al 92%"}, {"frequency_cm-1": 339, "symmetry": "A1", "kinetic_energy_and_motion": "Al 94%"}], "optical_modes_by_where_symmetry_allows_them": {"Raman": "B1", "Raman and infrared": "3A1 + 4E"}}, "ground_state": {"method": "r²SCAN", "program": "our DFT code", "energy_above_hull_meV_per_atom": 0, "magnetic_order_without_4f_moments": "none"}, "notes_on_the_results": {"notes": ["In r²SCAN the crystal has no gap, so any laser would be in resonance.", "A separate calculation of its harmonic spectrum, by frozen waves, found no imaginary mode at its own wavevectors."]}, "run_times": {"this_property": ["Our DFT code, r²SCAN DFPT Γ-point phonons with their ground state (5 atoms, 864 k-points): 4.5 min on 16 vCPUs (Intel Xeon)."]}}